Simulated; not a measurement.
{"formula": "MnPdAuZn", "space_group": "I-4m2", "property": "plasma frequency and Fermi velocity", "method": {"name": "r²SCAN", "program": "The DFT code and BoltzTraP2 26.3.1", "known_error": "In our tests on 28 metals, its plasma frequencies missed the measured ones by 13% in the median and were mostly too high, most of all in the magnets Fe and FeSn, at 1.7 and 2.6 times the measured."}, "notes": ["BoltzTraP2 interpolated the bands from 528 irreducible k-points. The sums over the Fermi surface are at 300 K, without spin–orbit coupling. The plasma frequency is Drude's, unscreened. All electrons are taken to have one mean free path λ, which isn't calculated. Correlations that make electrons heavier are left out.", "These are the figures of the magnetic order that is given, and can change much with that order.", "The remaining notes are on the crystal's structure and ground state.", "r²SCAN can give a metal moments that are too large, or that the real one lacks, and can choose the wrong order."], "caution": "The crystal's structure or ground state is in some doubt; see the notes after the results.", "structure": {"cell": {"a": 4.491, "c": 6.029}, "sites": [["Mn", "2a", 0, 0, 0], ["Pd", "2c", 0, 0.5, 0.25], ["Au", "2d", 0, 0.5, 0.75], ["Zn", "2b", 0, 0, 0.5]], "relaxed_in": "r²SCAN", "starting_structure": "a calculated one from the Alexandria database"}, "values": {"plasma_frequency_eV": 5.41, "rms_fermi_velocity_1e5_m_per_s": 7.59, "resistivity_times_mean_free_path_1e-16_ohm_m2": 13.6, "lowest_plasma_frequency_eV": 5.33, "highest_plasma_frequency_eV": 5.44, "resistivity_times_mean_free_path_along_best_axis_1e-16_ohm_m2": 13.4, "resistivity_times_mean_free_path_along_worst_axis_1e-16_ohm_m2": 14.0}, "ground_state": {"method": "r²SCAN", "program": "dft", "energy_above_hull_meV_per_atom": 60, "magnetic_order": "antiferromagnetic"}, "notes_on_the_results": {"notes": ["The plasma frequency is 5.44 eV in the ab plane and 5.33 along c, with a root mean square of 5.41. On their own k-mesh, these sums have 0.30 states per eV and atom at the Fermi level.", "The resistivity times λ is 13.4 × 10⁻¹⁶ Ω m² in the ab plane and 14.0 along c, with a harmonic mean of 13.6.", "The remaining notes are on the crystal's structure and ground state.", "The crystal's relaxation began in space group F-43m with 4 atoms in the primitive cell, and didn't keep that symmetry.", "A non-collinear magnetic order, of which none was calculated, is likely to be lower."]}, "run_times": {"this_property": ["r²SCAN single point with band energies, 8 runs (16 atoms, 864 k-points, spin-polarised): from 51 s (bands at 89 k-points) to 4.3 min (bands at 320 k-points) on 16 vCPUs, summing to 19 min.", "BoltzTraP2, band interpolation and Boltzmann transport, 4 runs (16 atoms, 14 bands): from 9 s (38 irreducible k-points) to 11 s (89 irreducible k-points) on 4 vCPUs (AMD EPYC), summing to 40 s.", "Together these used 5.1 vCPU-hours."]}}